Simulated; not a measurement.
{"formula": "Ca5Mg2Zn2Ga", "space_group": "P4/mbm", "property": "electric field gradients and quadrupole couplings", "method": {"name": "r²SCAN", "program": "dft", "known_error": "In our tests on 74 crystals, 83 quadrupole couplings of various elements lay typically 10% from the measured ones, and within 25% four times in five, though small ones can be far off."}, "notes": ["The gradients are for atoms at rest. Vzz is the tensor's principal value of largest size. A coupling is the size of eQVzz/h, for the isotope's tabulated quadrupole moment Q (Stone, IAEA, INDC(NDS)-0833, 2021). A site's number counts its element's sites in the structure's order."], "caution": "Some of these results are doubtful; see the notes after them.", "values": {"sites": {"Ca1": {"Vzz_1e21_V_per_m2": -1.92, "asymmetry": 0.07, "isotope": "43Ca", "quadrupole_coupling_size_MHz": 1.9, "highest_NQR_line_MHz": 0.407}, "Ca2": {"Vzz_1e21_V_per_m2": 2.42, "asymmetry": 0.33, "isotope": "43Ca", "quadrupole_coupling_size_MHz": 2.39, "highest_NQR_line_MHz": 0.507}, "Mg": {"Vzz_1e21_V_per_m2": -0.59, "asymmetry": 0.46, "isotope": "25Mg", "quadrupole_coupling_size_MHz": 2.82, "highest_NQR_line_MHz": 0.814}, "Zn": {"Vzz_1e21_V_per_m2": -1.91, "asymmetry": 0.84, "isotope": "67Zn", "quadrupole_coupling_size_MHz": 5.64, "highest_NQR_line_MHz": 1.53}, "Ga": {"Vzz_1e21_V_per_m2": 1.23, "asymmetry": 0.0, "Vzz_axis": "along c", "isotope": "69Ga", "quadrupole_coupling_size_MHz": 5.1, "highest_NQR_line_MHz": 2.55}}}, "structure": {"cell": {"a": 12.308, "c": 3.745}, "sites": [["Ca", "2c", 0, 0.5, 0.5], ["Ca", "8j", 0.0463, 0.1971, 0.5], ["Mg", "4g", 0.188, 0.688, 0], ["Zn", "4g", 0.3602, 0.8602, 0], ["Ga", "2a", 0, 0, 0]], "relaxed_in": "r²SCAN", "starting_structure": "a calculated one from the Alexandria database"}, "ground_state": {"method": "r²SCAN", "program": "dft", "energy_above_hull_meV_per_atom": 106, "magnetic_order": "none"}, "notes_on_the_results": {"notes": ["By Löwdin's projections, Ga's p orbital along the axis of Vzz holds 0.83 electrons, and the two across it 1.02 each on average. These counts move charge from anions to cations, so they compare only between sites with like neighbours, and to about 0.03 electron. In our tests an imbalance of under 0.2 electron followed the gradient poorly.", "At Ca1, Ca2, Mg and Zn, a coarser mesh of k-points may change the gradient by up to a quarter, or by 0.04 × 10²¹ V/m² where it is small.", "Where the asymmetry is near 1, Vzz's sign and axis say little."]}, "run_times": {"this_property": ["r²SCAN single point with electric field gradients, 2 runs (20 atoms): 15 s (144 k-points) and 24 s (324 k-points) on 16 vCPUs (Intel Xeon).", "r²SCAN single point (20 atoms, 144 k-points): 28 s on 16 vCPUs (Intel Xeon).", "Together these used 18 vCPU-minutes."]}}